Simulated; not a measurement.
{"formula": "K2CrPN4", "space_group": "I-4", "property": "orbital make-up of the electronic states", "method": {"name": "r²SCAN, with Löwdin's projections of the states", "program": "our DFT code", "known_error": "In our tests on 61 crystals, our DFT code and VASP agreed within 0.05 eV on a centre and 1 point on a share nine times in ten, but another choice of orbitals often changes a share by 10 to 60% of itself, and typically moves a centre by 0.1 eV, or by 0.3 for an early metal's d and 0.7 for a metal's p."}, "notes": ["Our DFT code projects the states on free atoms' orbitals, made orthogonal by Löwdin's method, and our own script averages over energy, so counts and shares are approximate.", "A shell's centre is the mean energy of the middle 80% of its filled states, over all its element's atoms, and its marks are the means around their 10% and 90% points. Its count includes its share of the bonds, so a formally empty shell has one too.", "What a shell has below the lowest energy that is counted, as in the 2s bands of N, O and F, is left out, so its count can be short.", "Energies are from the Fermi level, and states are counted down to −12 eV, or −17 for K 3p. A shell may have gaps between its marks, so its centre is a mean and needn't be a level. Weight in a distant band can pull a mark far out, and the centre too.", "Densities of states are of both spins, and are converged to about 5%, except beside narrow peaks and in dips. Those at the Fermi level are averaged over about 0.1 eV, so beside a steep edge they take in its tail.", "The empty d shell of K isn't projected on, though those of Ca, Sr and Ba are. So the other atoms' figures take in part of that weight, and can read up to about a fifth higher than they would beside one of those three.", "The rest of the states lies in shells that aren't named, such as most elements' outer s, or in no orbital, as between the atoms. Most metals' empty p shells aren't projected on, so their neighbours' counts and shares take in part of that weight.", "The remaining notes are on the crystal's structure and ground state.", "r²SCAN can give a metal moments that are too large, or that the real one lacks, and can choose the wrong order."], "caution": "The crystal's structure or ground state is in some doubt; see the notes after the results.", "structure": {"cell": {"a": 5.435, "c": 7.714}, "sites": [["K", "2a", 0, 0, 0], ["K", "2c", 0, 0.5, 0.25], ["Cr", "2b", 0, 0, 0.5], ["P", "2d", 0, 0.5, 0.75], ["N", "8g", 0.0627, 0.2609, 0.6307]], "relaxed_in": "r²SCAN", "starting_structure": "a calculated one from the Open Quantum Materials Database"}, "values": {"filled_shells": {"K 3p": {"electrons_per_atom": 6.0, "centre_eV": -14.67, "lower_mark_eV": -15.0, "upper_mark_eV": -14.4}, "Cr 3d": {"electrons_per_atom": 4.4, "centre_eV": -4.36, "lower_mark_eV": -7.2, "upper_mark_eV": -0.8}, "P 3p": {"electrons_per_atom": 1.1, "centre_eV": -6.56, "lower_mark_eV": -7.1, "upper_mark_eV": -3.2}, "N 2p": {"electrons_per_atom": 4.3, "centre_eV": -4.14, "lower_mark_eV": -7.3, "upper_mark_eV": -1.6}}, "states_at_the_fermi_level_per_eV_per_atom": 0.075, "mean_states_per_eV_per_atom_in_ranges_from_the_fermi_level": {"−1.5 to 0 eV": 0.19, "−0.3 to 0 eV": 0.22, "0 to 0.3 eV": 0.15, "0 to 1.5 eV": 0.23}, "shares_at_the_fermi_level_percent": {"Cr 3d": 47, "N 2p": 42, "P 3p": 2, "the rest": 9}, "states_at_the_fermi_level_per_eV_per_atom_of_its_element": {"Cr 3d": 0.28, "P 3p": 0.013, "N 2p": 0.063}}, "ground_state": {"method": "r²SCAN", "program": "our DFT code", "energy_above_hull_meV_per_atom": 31, "magnetic_order": "ferromagnetic"}, "notes_on_the_results": {"notes": ["Within 1.5 eV of the Fermi level the density of states, per eV and atom and averaged over about 0.1 eV, is highest (0.53) at +1.20 eV. Within 1.5 eV of the Fermi level it is lowest (0.007) at −0.70 eV.", "The remaining notes are on the crystal's structure and ground state.", "The Cr ions lie on a symmetry axis and, by a rough count from the net moment, may have their d level partly filled, and no run started from a Jahn–Teller distortion that alternates from ion to ion. So r²SCAN could have missed a gap that needs such a distortion, or an order of the orbitals or charges.", "The ground state's bands, in r²SCAN, touch or overlap only slightly, and that functional can close a real gap."]}, "run_times": {"this_property": ["Our DFT code, r²SCAN single point with density of states (8 atoms, 9×9×9 k-mesh, 17×17×17 k-mesh for the density of states, spin-polarised): 54 s on 16 vCPUs (AMD EPYC)."]}}